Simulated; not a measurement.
{"title": "Ge₂H₅* + H* → GeH₂* + GeH₄(g), at neighbouring atoms of two dimers in one row (Ge–Ge₂H₅ and Ge–H) on otherwise H-covered Si(001)-2×1", "sort": "elimination from an adsorbed fragment", "process": "epitaxy on Si from the vapour, or its doping, pretreatment or contamination", "equation": "Ge₂H₅* + H* → GeH₂* + GeH₄(g)", "surface": "H-covered Si(001)-2×1: rows of dimers, eight to a cell. Each dangling bond bears H, except at the reacting site. The site is neighbouring atoms of two dimers in one row (Ge and Ge), of which the first bears Ge₂H₅ and the second H. In the equation, * marks a group on the surface.", "series": [{"series": "elimination from an adsorbed fragment, as the reaction changes (crystal: Si; face: (001)-2×1; cover of the other sites: H; site: neighbouring atoms of two dimers in one row; site's atoms: Ge and Ge)", "what_changes": "the reaction", "here": "Ge₂H₅* + H* → GeH₂* + GeH₄(g), at neighbouring atoms of two dimers in one row (Ge–Ge₂H₅ and Ge–H)"}, {"series": "elimination from an adsorbed fragment, as the site's atoms change (reaction: Ge₂H₅* + H* → GeH₂* + GeH₄(g); crystal: Si; face: (001)-2×1; cover of the other sites: H; site: neighbouring atoms of two dimers in one row)", "what_changes": "the site's atoms", "here": "at neighbouring atoms of two dimers in one row (Ge–Ge₂H₅ and Ge–H)"}, {"series": "elimination from an adsorbed fragment, as the site changes (reaction: Ge₂H₅* + H* → GeH₂* + GeH₄(g); crystal: Si; face: (001)-2×1; cover of the other sites: H; site's atoms: Ge and Ge)", "what_changes": "the site", "here": "at neighbouring atoms of two dimers in one row (Ge–Ge₂H₅ and Ge–H)"}], "method": {"slab": "The slab has 7 atomic layers, and was built at the bulk's r²SCAN+rVV10 lattice constants. Its lowest two layers are held, as is the underside's ending of H. The top's reconstruction and cover were chosen, and weren't tested against others. For this record DFT relaxed all but the 64 held atoms of the slab's 166 (Ge₄Si₁₁₀H₅₂), in a periodic cell of 15.37 by 15.37 Å at 90° (2.36 nm²) that is 27.5 Å high. Any DFT that went into making the slab beforehand, as for its lattice constants, was done in our DFT code, another plane-wave PAW code.", "dft": "Plane-wave PAW DFT in VASP 6.6.1, with a cutoff of 500 eV, the single k-point (0.25, 0.25), Gaussian smearing of 0.02 eV and a dipole correction. Each gas is one molecule in a box, at the same cutoff. The PAW datasets are VASP's Ge_d, H_GW and Si, whose projectors are applied in real space on slabs. Structures were converged on r²SCAN+rVV10's own forces, to 0.03 eV/Å unless a doubt says otherwise, by our optimiser, in which a learned potential only chooses the next point. Each energy is then a single point from a fresh start, with its total moment held at a whole number. Where a closed shell on a slab had orbitals that polarise easily, or a narrow gap, a start with opposed moments was tried too, and a triplet if that won, if the gap was narrow or, in r²SCAN+rVV10, if one atom had filled and empty levels close together. A molecule with a small gap was tried at other total moments. Other methods began from r²SCAN+rVV10's moments, and on a slab kept an open shell's total. The lowest state is given, and that search can miss a lower one. The values in HSE06-D3(BJ), rev-vdW-DF2 and RPBE are such single points on r²SCAN+rVV10's structures, and not those methods' own minima or saddles. RPBE has no dispersion term, so can put a state that dispersion binds, as it does a large adsorbed molecule, far too high. Short launches in RPBE start each run, seed its spins, and print the charges of r²SCAN+rVV10's orbitals, which they then hold still. Their energies and forces, of which VASP can warn, aren't used.", "search": "Paths were searched with the potential PET-MAD (PET-MAD-S 1.6, learned from r²SCAN without spin), with D3(BJ) added. From 2 choices of reacting atoms it relaxed 286 poses with the bonds half made, tried to climb from 42 of them to saddles, and drove the bonds from 30 other starts, and found 34 paths, repeats included. The choices were of these sorts: the group's GeH₃ leaves with the other site's H; the group's GeH₃ leaves with the other site's H, and its Ge atom bonds to that site. 3 of the lowest paths were then tried in DFT. A path, or another reaction altogether, may exist.", "zero_point_terms": "They are harmonic, from the vibrations of 14 atoms at and around the reacting bonds, with all the others held. Each is for r²SCAN+rVV10's own states, and needn't suit a method whose value is between others. DFT's are from central differences of 0.03 Å, which soften the turning of an X–H, so that a free H₂'s or HF's reads up to about 200i cm⁻¹. "}, "known_errors": ["This sort of step hasn't been checked against measurements. Where 17 of our saddles' energies from the gas were set against experiments, mostly for small molecules on silicon and metals, r²SCAN+rVV10 was off by 0.38 eV on average (70% of their mean size), and too low in 16. On the same structures the error was 0.30 eV (55%) in rev-vdW-DF2, 0.28 eV (51%) in RPBE. These checks, and any counts of repeated searches, are from calculations in our DFT code, another code. On our DFT code's structures for 81 cases, VASP's barriers and energies differed from that code's by a mean 0.016 eV in r²SCAN+rVV10 (1.4% of their mean size), by 0.009 eV or less in HSE06-D3(BJ) and RPBE (under 1%), and by 0.031 eV in rev-vdW-DF2 (3%). In the 38 quickest of 64 cases that were repeated whole, r²SCAN+rVV10's values differed by a median 0.013 eV (1%). But three of those searches ended with another path or site, and had values up to fourfold, or 1.5 eV, apart.", "In 94 random steps of this kind, a second search with two to four times the tries found a path more than 0.1 eV lower, or one with no barrier, in 6, where barriers averaged 1.0 eV. Six slower ones hadn't ended, and neither search can find a mechanism that wasn't among its routes.", "In our DFT code, a finer k-mesh moved barriers and reaction energies by under 0.01 eV on average (under 1%), and by 0.17 eV at most.", "Energies are electronic ones, extrapolated to no smearing, with no zero-point, thermal or entropy terms and no spin–orbit coupling. They hold for this slab and coverage, and the slab's size wasn't varied for this case."], "reacting_bonds": {"where_the_product's_search_began": "the group's GeH₃ leaves with the other site's H", "bonds_to_form": ["Ge161–H159"], "bonds_to_break": ["Ge160–Ge161", "Ge15–H159"]}, "outcome": "No path for this step was found, so the barrier is unknown. One search ended thus: “The search hadn't ended after 106 DFT calculations.” The product is the lowest that a separate search with the potential found, relaxed by DFT.", "values": [{"quantity": "barrier", "definition": "No path was found.", "eV": null}, {"quantity": "reaction energy", "definition": "The energy of the products apart less that of the surface before the step. It's negative where the step releases energy.", "eV": {"r²SCAN+rVV10": 1.2, "HSE06-D3(BJ)": 1.29, "rev-vdW-DF2": 1.05, "RPBE": 0.78}, "agreement": "The slab's 3 methods with dispersion agree on the sign, and span 0.24 eV, or 20% of r²SCAN+rVV10's value. RPBE, without dispersion, has the same sign as r²SCAN+rVV10.", "zero_point_term_to_add_eV": {"r²SCAN+rVV10": -0.04}}], "notes": ["HSE06-D3(BJ)'s exact exchange is on VASP's coarser grid (PRECFOCK = Fast). "], "states": {"about": "All of these are r²SCAN+rVV10's, unless a key names another method. An atom's number is its place in the cell, and a bonded neighbour is any atom within about 1.3 times the sum of the covalent radii, which at a saddle can be a mere contact. Energies count from the surface before the step, with any arriving gas far away. Stiff vibrations are the harmonic ones above 1300 cm⁻¹, of the atoms around the reacting bonds alone. A slab's gap and edges are those of the whole thin slab at its k-points, surface states and underside included, so they aren't the material's own. Those points omit Γ, so they can overstate even the slab's gap, and serve only to compare states. Where a molecule has no bound empty level, its LUMO is a state of its box. The dipole is the whole cell's, and is positive where its positive end is on top. Bader's charges are left out where their basins were doubtful, and on a slab with covalent bonds between like atoms, where their signs can mislead. Hirshfeld's are on another scale, and are usually several times smaller. ", "in_order": [{"state": "the surface before the step", "is": "a minimum", "energy_eV": 0.0, "lengths_Å": {"Ge161–H159": 5.54, "Ge160–Ge161": 2.4, "Ge15–H159": 1.54}, "stiff_vibrations_per_cm": [2063, 2089, 2108, 2121, 2140, 2147, 2157], "bonded_neighbours_Å": {"Ge15": "H159 1.54, Si27 2.39, Si31 2.39, Si16 2.45", "H159": "Ge15 1.54", "Ge160": "H165 1.53, H166 1.53, Ge161 2.40, Ge11 2.43", "Ge161": "H164 1.53, H162 1.53, H163 1.53, Ge160 2.40"}, "hirshfeld_charges_e": {"Ge15": 0.05, "H159": -0.06, "Ge160": 0.12, "Ge161": 0.18}, "gap_eV": {"r²SCAN+rVV10": 1.99, "HSE06-D3(BJ)": 2.42}, "band_edges_from_the_vacuum_eV": {"r²SCAN+rVV10": {"highest_filled": -5.35, "lowest_empty": -3.36}, "HSE06-D3(BJ)": {"highest_filled": -5.59, "lowest_empty": -3.17}}, "dipole_e_Å": 0.25}, {"state": "the surface after the step", "is": "a minimum", "stiff_vibrations_per_cm": [2042, 2076, 2154], "bonded_neighbours_Å": {"Ge15": "Si27 2.39, Si31 2.45, Si16 2.45, Ge160 2.51", "Ge160": "H165 1.54, H166 1.54, Ge11 2.51, Ge15 2.51"}, "hirshfeld_charges_e": {"Ge15": -0.01, "Ge160": 0.15}, "gap_eV": {"r²SCAN+rVV10": 1.95, "HSE06-D3(BJ)": 2.38}, "band_edges_from_the_vacuum_eV": {"r²SCAN+rVV10": {"highest_filled": -5.33, "lowest_empty": -3.38}, "HSE06-D3(BJ)": {"highest_filled": -5.58, "lowest_empty": -3.19}}, "dipole_e_Å": 0.25, "other_bonds_since_the_reactants": "Ge15–Ge160 formed"}, {"state": "the leaving gas", "is": "a molecule of GeH₄", "lengths_Å": {"Ge161–H159": 1.52}, "stiff_vibrations_per_cm": [2156, 2172, 2172, 2173], "bonded_neighbours_Å": {"H159": "Ge161 1.52", "Ge161": "H159 1.52, H162 1.52, H164 1.52, H163 1.52"}, "hirshfeld_charges_e": {"H159": -0.06, "Ge161": 0.25}, "homo_lumo_gap_eV": {"r²SCAN+rVV10": 8.39, "HSE06-D3(BJ)": 8.63}}]}, "structures": {"about": "Positions in Å of the reacting groups and the atoms that hold them, with the vacuum along +z. The slab is periodic in its plane, so two bonded atoms may be printed a cell apart. The minima and saddles are r²SCAN+rVV10's.", "the surface before the step": "Ge11 8.38 7.67 15.03; Ge15 8.40 11.54 15.02; Si16 10.84 11.53 14.99; Si27 7.79 9.61 13.75; Si31 7.79 13.48 13.76; H159 7.84 11.54 16.45; Ge160 7.40 7.54 17.24; Ge161 8.99 6.66 18.82; H162 8.32 6.24 20.12; H163 9.69 5.45 18.20; H164 10.05 7.72 19.12; H165 6.90 8.92 17.68; H166 6.18 6.61 17.15", "the surface after the step": "Ge11 8.39 7.86 15.02; Ge15 8.39 11.36 15.02; Si16 10.84 11.48 14.97; Si27 7.86 9.61 13.48; Si31 7.76 13.42 13.87; Ge160 7.65 9.61 16.67; H165 6.11 9.61 16.73; H166 8.18 9.61 18.11"}, "run_times": ["relaxations with the learned potential PET-MAD and D3(BJ) (166 atoms): 60 s on 8 vCPUs (AMD EPYC).", "search for the step's paths with the learned potential PET-MAD and D3(BJ), 2 runs (166 atoms): 3,286 to 6,983 s each on 16 vCPUs (AMD EPYC).", "r²SCAN+rVV10 relaxation in VASP, with the learned potential PET-MAD choosing the steps, 2 runs (161 to 166 atoms): 1,869 to 1,934 s each on 32 vCPUs (Intel Xeon).", "r²SCAN+rVV10 single point in VASP, after a rough start in RPBE, 3 runs (161 to 166 atoms): 792 to 2,677 s each on 32 vCPUs (AMD EPYC, Intel Xeon).", "r²SCAN+rVV10 search for saddles and their ends in VASP, with the learned potential PET-MAD choosing the steps, 2 runs (166 atoms): 87,082 to 87,416 s each on 32 vCPUs (AMD EPYC, Intel Xeon).", "search for the lowest product with the learned potential PET-MAD and D3(BJ) (166 atoms): 404 s on 16 vCPUs (AMD EPYC).", "r²SCAN+rVV10 relaxation of a molecule in VASP, with the learned potential PET-MAD choosing the steps, 2 runs (5 atoms): 99 to 293 s each on 8 vCPUs (Intel Xeon).", "r²SCAN+rVV10 single point of a molecule in VASP, after a rough start in RPBE, 2 runs (5 atoms): 83 to 119 s each on 8 vCPUs (AMD EPYC, Intel Xeon).", "rev-vdW-DF2 single point of a molecule in VASP, after a rough start in RPBE (5 atoms): 42 s on 8 vCPUs (AMD EPYC).", "RPBE single point of a molecule in VASP, after a rough start in RPBE (5 atoms): 23 s on 8 vCPUs (AMD EPYC).", "HSE06-D3(BJ) single point of a molecule in VASP, after a rough start in RPBE (5 atoms): 30 s on 8 vCPUs (Intel Xeon).", "rev-vdW-DF2 single point in VASP, after a rough start in RPBE, 2 runs (161 to 166 atoms): 676 to 851 s each on 16 vCPUs (AMD EPYC).", "RPBE single point in VASP, after a rough start in RPBE, 2 runs (161 to 166 atoms): 306 to 561 s each on 16 vCPUs (AMD EPYC).", "HSE06-D3(BJ) single point in VASP, after a rough start in RPBE, 2 runs (161 to 166 atoms): 1,428 to 2,414 s each on 32 vCPUs (AMD EPYC).", "r²SCAN+rVV10 force constants by finite differences in VASP, 2 runs (161 to 166 atoms): 7,458 to 21,060 s each on 32 vCPUs (AMD EPYC, Intel Xeon).", "r²SCAN+rVV10 force constants by finite differences in VASP (5 atoms): 799 s on 8 vCPUs (Intel Xeon)."]}